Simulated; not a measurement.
{"formula": "Mn2TaO5", "space_group": "Cmcm", "property": "relaxed structure and formation energy", "method": {"name": "r²SCAN+U (U = 1.7 eV on Mn)", "program": "dft", "known_error": "On oxides and halides with a U in our tests, it missed measured formation enthalpies by 0.03 eV per atom and volumes by 1% on average. Its competing phases and elements may have used any of our builds. Put on one zero, their energies agreed within 0.13 meV per atom in nine of ten, but about one magnetic run in fifty ended in another state."}, "notes": ["A learned potential took the relaxation's first steps, and DFT finished it. No distortion of lower symmetry was looked for, except any that an order of spins or orbitals brings, so the crystal may be unstable against one.", "The values with spin–orbit coupling rest on a further run, with no atom moved and the spins started along c. All the others leave it out.", "The hull is built from a list of measured and predicted phases of these elements, in the same method. Most of those were relaxed by a learned potential and then loosely by DFT, which in a few left the potential's cell as it was.", "The energies of the metals with a U, and of O₂, F₂ and Cl₂, each have a shift that is fitted to measured formation enthalpies.", "The states at the Fermi level are averaged over about 0.1 eV.", "A label such as O1 counts that element's sites, in the structure's order.", "The formation energy is relative to Mn's fitted energy, bcc Ta and O₂'s fitted energy.", "Our list of phases has no other structure of this formula, so none was compared.", "r²SCAN+U can choose the wrong magnetic order, or give one to a crystal that really has none."], "caution": "Some of these results are doubtful; see the notes after them.", "structure": {"cell": {"a": 3.813, "b": 10.196, "c": 10.484}, "sites": [["Mn", "8f", 0, 0.1443, 0.0547], ["Ta", "4c", 0, 0.8346, 0.25], ["O", "4c", 0, 0.2838, 0.25], ["O", "8f", 0, 0.0349, 0.623], ["O", "8f", 0, 0.292, 0.5842]], "relaxed_in": "r²SCAN+U (U = 1.7 eV on Mn)", "before_relaxation": {"source": "a calculated one from the Alexandria database", "space_group": "Cmcm", "cell": {"a": 3.857, "b": 10.354, "c": 10.602}, "sites": [["Mn", "8f", 0, 0.1443, 0.0549], ["Ta", "4c", 0, 0.835, 0.25], ["O", "4c", 0, 0.285, 0.25], ["O", "8f", 0, 0.0354, 0.6233], ["O", "8f", 0, 0.2915, 0.5852]]}}, "values": {"formation_energy_eV_per_atom": -2.502, "energy_above_hull_meV_per_atom": 88, "band_gap_eV": 0.0, "states_at_fermi_level_per_eV_per_atom": 0.31, "unenhanced_sommerfeld_coefficient_mJ_per_K2_per_mol_of_atoms": 0.73, "density_g_per_cm3": 6.04, "volume_Å3_per_atom": 12.74, "magnetic_order": "ferromagnetic", "kind_of_order_is_decided_in_this_method": false, "net_moment_μB_per_formula_unit": 9.0, "formation_energy_with_spin_orbit_eV_per_atom": -2.5, "band_gap_with_spin_orbit_eV": 0.0, "states_at_fermi_level_with_spin_orbit_per_eV_per_atom": 0.31, "dimensions_of_bonding": 3, "is_polar": false, "nearest_neighbours_Å": {"Ta–O": 1.88, "Mn–O": 1.96}, "neighbours": {"Mn": "6 O (5 at 1.96 to 2.17 and 1 at 2.49 Å)", "Ta": "6 O (2 at 1.88, 2 at 1.98 and 2 at 2.17 Å) [TaO₆ octahedron, uneven bonds, angles 81 to 107°]", "O1": "2 Ta at 1.98 Å (150° apart) and 2 Mn at 2.49 Å", "O2": "1 Ta at 1.88 Å and 2 Mn at 1.96 and 2.17 Å", "O3": "3 Mn (2 at 2.04 and 1 at 2.09 Å) and 1 Ta at 2.17 Å"}, "shortest_distances_of_other_pairs_Å": {"Mn–Mn": 3.1, "Mn–Ta": 3.2, "Ta–Ta": 3.81}, "lowest_mixture_of_other_formulas": [{"formula": "MnTa2O6", "space_group": "Pbcn", "share_of_atoms": 0.562, "formation_energy_eV_per_atom": -3.002, "structure_is_from": "the Materials Project"}, {"formula": "Mn3O4", "space_group": "I4_1/amd", "share_of_atoms": 0.438, "formation_energy_eV_per_atom": -2.061}], "energy_above_that_mixture_meV_per_atom": 88}, "notes_on_the_results": {"notes": ["Through its 6 O, Mn shares edges with 3 Mn and 3 Ta, and corners with 3 Mn (Mn–O–Mn 110 to 139°) and 1 Ta. Through its 6 O, Ta shares edges with 6 Mn, and corners with 2 Mn and 2 Ta (Ta–O–Ta 150°).", "Occupations of the d shells' natural orbitals, out of 1 for each spin, with U = 1.7 eV on Mn: Mn, majority 1.00 × 2, 0.99 × 2, 0.76 and minority 0.14, 0.09, 0.06, 0.04 × 2.", "The electrons with a U may settle in several states, and this is the lowest that a search found in this cell.", "The crystal comes out as a metal with its U, which suits insulators: a U favours moments, and an order of charges or orbitals that would open a gap can be missed."]}, "run_times": {"relaxation_and_ground_state": ["The learned potential PET-OMat, first guess at the structure, which DFT may not use (16 atoms): 8 s on 4 vCPUs (Intel Xeon).", "r²SCAN+U single point, 4 runs (16 atoms, spin-polarised): from 8 s (24 k-points, light settings) to 16 s (48 k-points) on 4 vCPUs (AMD EPYC), summing to 49 s.", "r²SCAN+U single point, 20 runs (spin-polarised): from 9 s (16 atoms, 180 k-points, light settings) to 70 s (64 atoms, 120 k-points) on 16 vCPUs (AMD EPYC), summing to 8.1 min.", "r²SCAN+U search for the lowest filling of the orbitals, 2 runs (16 atoms, 12 k-points, spin-polarised, light settings): 10 s each on 4 vCPUs (AMD EPYC).", "r²SCAN+U relaxation, 4 runs (spin-polarised): from 31 s (16 atoms, 180 k-points, 8 steps) to 1.9 min (64 atoms, 54 k-points, 7 steps) on 16 vCPUs (AMD EPYC), summing to 4.0 min.", "r²SCAN+U single point with band energies, 3 runs (16 atoms, 480 k-points, spin-polarised): from 21 s (bands at 30 k-points) to 35 s (bands at 223 k-points) on 16 vCPUs (AMD EPYC), summing to 78 s.", "r²SCAN+U single point with density of states (16 atoms, 96 k-points, 768-point k-mesh for the density of states, spin-polarised): 22 s on 16 vCPUs (AMD EPYC).", "r²SCAN+U+SOC single point with density of states (16 atoms, 96 k-points, 768-point k-mesh for the density of states): 56 s on 16 vCPUs (AMD EPYC).", "Together these used 4.0 vCPU-hours."]}}